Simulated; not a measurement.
{"formula": "Ni3V2S8", "space_group": "Pbam", "property": "relaxed structure and formation energy", "method": {"name": "r²SCAN", "program": "dft", "known_error": "On compounds other than oxides and halides in our tests, it missed measured formation enthalpies by 0.06 eV per atom and volumes by 1.6% on average. Its competing phases and elements may have used any of our builds. Put on one zero, their energies agreed within 0.13 meV per atom in nine of ten, but about one magnetic run in fifty ended in another state."}, "notes": ["A learned potential took the relaxation's first steps, and DFT finished it. No distortion of lower symmetry was looked for, except any that an order of spins or orbitals brings, so the crystal may be unstable against one.", "The hull is built from a list of measured and predicted phases of these elements, in the same method. Most of those were relaxed by a learned potential and then loosely by DFT, which in a few left the potential's cell as it was.", "In our tests the cohesive energies of 22 transition metals missed by 0.4 eV per atom on average, and a compound carries its elements' errors in proportion.", "A label such as Ni1 counts that element's sites, in the structure's order.", "The formation energy is relative to ferromagnetic fcc Ni, bcc V and orthorhombic S₈.", "Our list of phases has no other structure of this formula, so none was compared."], "caution": "Some of these results are doubtful; see the notes after them.", "structure": {"cell": {"a": 10.017, "b": 13.882, "c": 3.246}, "sites": [["Ni", "2a", 0, 0, 0], ["Ni", "4g", 0.1407, 0.269, 0], ["V", "4h", 0.1927, 0.8737, 0.5], ["S", "4g", 0.0242, 0.8441, 0], ["S", "4g", 0.2169, 0.9958, 0], ["S", "4h", 0.0769, 0.3664, 0.5], ["S", "4h", 0.2334, 0.711, 0.5]], "relaxed_in": "r²SCAN", "before_relaxation": {"source": "a guess, made by putting other elements into another crystal's structure, and relaxing or resizing it with learned potentials", "space_group": "Pbam", "cell": {"a": 10.076, "b": 13.971, "c": 3.262}, "sites": [["Ni", "2a", 0, 0, 0], ["Ni", "4g", 0.1485, 0.267, 0], ["V", "4h", 0.1855, 0.8728, 0.5], ["S", "4g", 0.0179, 0.8453, 0], ["S", "4g", 0.2148, 0.9934, 0], ["S", "4h", 0.0854, 0.3635, 0.5], ["S", "4h", 0.2256, 0.711, 0.5]]}}, "values": {"formation_energy_eV_per_atom": -0.757, "energy_above_hull_meV_per_atom": 0, "cohesive_energy_eV_per_atom": 4.37, "band_gap_eV": 0.32, "gap_is_direct": false, "least_direct_gap_eV": 0.51, "density_g_per_cm3": 3.93, "volume_Å3_per_atom": 17.36, "magnetic_order": "none", "dimensions_of_bonding": 3, "is_polar": false, "nearest_neighbours_Å": {"Ni–S": 2.17, "V–S": 2.29}, "neighbours": {"Ni1": "4 S (2 at 2.17 and 2 at 2.18 Å) [NiS₄ square, angles 82 to 98°]", "Ni2": "5 S (4 at 2.21 and 1 at 2.28 Å) and 2 V at 2.74 Å [NiS₅ square pyramid]", "V": "6 S at 2.29 to 2.38 Å and 2 Ni at 2.74 Å [VS₆ trigonal prism]", "S1": "2 Ni at 2.18 and 2.28 Å and 2 V at 2.38 Å", "S2": "1 Ni at 2.17 Å and 2 V at 2.36 Å", "S3 and S4": "2 Ni at 2.21 Å and 1 V at 2.29 to 2.31 Å"}, "shortest_distances_of_other_pairs_Å": {"Ni–Ni": 3.25, "V–V": 3.25}, "lowest_mixture_of_other_formulas": [{"formula": "V5S8", "space_group": "C2/m", "share_of_atoms": 0.4, "formation_energy_eV_per_atom": -1.2, "structure_is_from": "the Materials Project"}, {"formula": "Ni3S4", "space_group": "Fd-3m", "share_of_atoms": 0.323, "formation_energy_eV_per_atom": -0.484, "structure_is_from": "the Materials Project"}, {"formula": "NiS2", "space_group": "Pa-3", "share_of_atoms": 0.277, "formation_energy_eV_per_atom": -0.429, "structure_is_from": "the Materials Project"}], "energy_above_that_mixture_meV_per_atom": -2}, "notes_on_the_results": {"notes": ["With a gap as narrow as this crystal's, r²SCAN can put the wrong valley lowest, as it does in Ge.", "Through its 4 S, Ni1 shares edges with 4 V, and corners with 2 Ni (Ni–S–Ni 127°). Through its 5 S, Ni2 shares edges with 2 Ni and 2 V, and corners with 1 Ni (Ni–S–Ni 127°) and 2 V. Through its 6 S, V shares edges with 4 Ni and 2 V, and corners with 2 Ni.", "The relaxed crystal is itself among the listed phases, one built by analogy with a form of Ta₂Ni₃S₈.", "No lower state came from starting with parallel or opposed spins.", "The band gap is indirect, from a point near k = (0, 0.37, 0) to the zone-boundary point k = (0, 0, 0.5). The least direct gap lies at Γ. Here k is in the reciprocal axes of the conventional cell.", "In r²SCAN, a gap as narrow as this crystal's is often half the real one, or less."]}, "run_times": {"relaxation_and_ground_state": ["The learned potential PET-OMat, first guess at the structure, which DFT may not use (26 atoms): 10 s on 4 vCPUs (AMD EPYC).", "r²SCAN single point, 2 runs (26 atoms): 25 s (60 k-points, light settings) and 36 s (24 k-points, spin-polarised) on 4 vCPUs (AMD EPYC).", "r²SCAN single point, 5 runs (26 atoms): from 13 s (96 k-points) to 24 s (60 k-points, spin-polarised, light settings) on 16 vCPUs (AMD EPYC), summing to 80 s.", "r²SCAN relaxation (26 atoms, 60 k-points, 5 steps): 17 s on 16 vCPUs (AMD EPYC).", "r²SCAN single point with band energies, 3 runs (26 atoms, 60 k-points): from 11 s (bands at 7 k-points) to 27 s (bands at 87 k-points) on 16 vCPUs (AMD EPYC), summing to 52 s.", "Together these used 44 vCPU-minutes."]}}